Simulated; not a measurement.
{"material": "amorphous SiO₂/largely crystalline HfO₂ with an oxide layer of 75% Ca and 25% W", "family": "dipole layers between amorphous silica and largely crystalline hafnia", "design": {"dopant": "W", "codopant": "Ca", "share": 75}, "added_cations_1e14_per_cm2": {"Ca": 5.44, "W": 1.81}, "method": "Learned potentials made this structure. NEP89 quenched the two films, and PET-MAD relaxed them, and then, with every mass set to 25 u, melted the middle of the stack at 5000 K, held it at 3200 K for 4.5 ps, cooled it to 1400 K in 9 ps and then to 100 K, and relaxed it. r²SCAN at 500 eV (PAW, Γ point, dipole correction) then relaxed it for up to 12 steps, towards 0.12 eV/Å. Atoms tagged 0 stayed where the potentials put them, and those tagged 2 moved as one body. The undoped stacks' and crystalline oxides' values were calculated beforehand in the DFT code, with the same PAW files. A threshold shift is the vacuum step of a blank, which is the same stack with a layer of HfO₂, less this stack's.", "check_against_measurements": "This method missed its check: for six elements, differences between mean shifts were 0.32 V off, where 0.25 was allowed and predicting no change gives 0.44. That supports a large change's direction, and not its size. The other quantities are unchecked. No measured shift was compared for Ca. No measured shift was compared for W.", "limits": "There is no silicon channel, gate metal or fixed charge, and the layer was put at the interface by hand. The potentials have no explicit long-range electrostatics. PET-MAD's energies favour large dipoles more than r²SCAN's do, so it probably exaggerates differences between layers. The slab's free faces can set its gap. The melt's height is fixed by an assumed volume for each oxide, which the added thickness mostly repeats.", "note": "This is one small glass. Its step scatters from glass to glass by 0.6 to 1.2 V, depending on the layer, so only the mean of many is a prediction. A state's shares are as the DFT code divides it among the atoms, and another division would give other shares.", "zero_of_the_shifts": "The blank only adds HfO₂ to HfO₂, which should shift nothing, yet its vacuum step lies 0.26 ± 0.05 V from that of the stack with no layer, for an unknown cause. So the zero of these shifts is unsure by about that much, and those from the blank were mostly more negative than the measured ones.", "threshold_shift_of_all_cells_V": {"mean": -0.67, "standard_error": 0.084, "cells": 128, "mean_from_the_stack_with_no_layer": -0.406}, "r2SCAN": {"vacuum_step_hafnia_less_silica_eV": -0.871, "slab_gap_eV": 3.405, "highest_filled_state_shares": {"Si": 0.05, "O": 0.94, "Hf": 0.0, "Ca": 0.02, "W": 0.0}, "lowest_empty_state_shares": {"Si": 0.0, "O": 0.39, "Hf": 0.02, "Ca": 0.03, "W": 0.56}, "threshold_shift_V": -0.602, "largest_force_left_eV_per_angstrom": 0.094, "dopants": {"Ca": {"effective_coordination_number": 5.46, "oxygen_bond_angstrom": 2.362, "share_of_its_oxygens_on_Si": 0.45, "share_of_its_oxygens_on_Hf": 0.64}, "W": {"effective_coordination_number": 4.13, "oxygen_bond_angstrom": 1.823, "share_of_its_oxygens_on_Si": 0.11, "share_of_its_oxygens_on_Hf": 0.56}}, "Si_O_Si_bridges": 43, "oxygens_on_one_Si": 10, "O_O_bonds": 0}, "structure_from_the_learned_potentials": {"cell_angstrom": [10.5, 10.5, 29.0], "elements": "Si Si O O O O O Si O O Si O O O Si O O O Si O O Si Si O O O O Si O O O O Si O Si O Si O Si O O O O O Si O Si Si Si O O Si Si O O O O O O Si O O O O O Si O Si Si O Si O O O O Hf O Hf Hf Hf O O O O O O Hf Hf Hf O O O Hf Hf Hf O O O O O Hf O O O O Hf Hf O O Hf O Hf O O O Hf Hf O O O Hf Hf O O Hf O Hf Hf O Hf O Hf O O O O O O O O O O O O O O Ca Ca O O Ca Ca O O O Ca W Ca O O O W O O", "tags": "00011101010000001100100100011011000111101101111110000000010110110001011022212212211211211212211211212222111122221212121212111122212211111111222211111111111111111111", "positions_angstrom": [[7.484, 8.54, 6.283], [7.099, 0.85, 6.272], [1.597, 6.34, 5.941], [0.699, 0.775, 10.935], [4.084, 2.8, 14.438], [4.421, 0.19, 14.546], [4.735, 9.194, 8.95], [3.225, 7.727, 11.675], [6.748, 2.186, 5.406], [8.648, 1.223, 10.91], [2.865, 2.581, 6.408], [6.34, 3.605, 7.516], [8.898, 7.745, 6.33], [1.711, 3.65, 5.972], [1.023, 4.974, 6.583], [5.766, 0.5, 7.172], [3.719, 6.299, 11.136], [9.09, 5.454, 12.342], [5.43, 6.338, 6.047], [4.28, 2.982, 5.768], [7.638, 3.494, 11.202], [6.027, 9.98, 8.422], [9.657, 0.68, 8.102], [10.222, 3.205, 11.442], [5.428, 6.012, 7.662], [2.886, 7.628, 7.898], [1.308, 4.886, 8.185], [2.669, 3.175, 13.789], [0.944, 6.4, 10.645], [9.919, 5.189, 6.391], [6.743, 10.408, 9.838], [2.734, 4.638, 12.989], [6.574, 5.019, 8.299], [10.076, 2.051, 8.896], [5.82, 3.424, 5.975], [3.037, 3.884, 10.359], [5.181, 1.602, 14.174], [2.17, 2.245, 12.597], [3.635, 4.769, 11.593], [6.456, 7.503, 5.617], [2.397, 10.236, 12.529], [9.543, 4.853, 9.727], [7.07, 8.876, 7.831], [3.18, 1.244, 10.359], [6.105, 3.702, 10.804], [6.257, 5.014, 9.844], [9.033, 4.374, 11.221], [2.173, 0.99, 11.613], [8.286, 10.265, 10.386], [3.097, 2.569, 8.008], [2.08, 8.963, 5.812], [1.762, 10.338, 6.642], [2.645, 7.499, 6.293], [8.332, 1.097, 7.292], [2.472, 10.2, 8.086], [7.482, 9.965, 5.472], [10.321, 6.966, 8.342], [2.668, 8.621, 10.352], [4.007, 6.961, 5.604], [0.374, 5.729, 9.312], [2.043, 7.684, 12.796], [2.395, 1.121, 5.888], [9.35, 9.959, 9.172], [5.272, 2.63, 9.849], [0.201, 0.15, 6.972], [9.241, 6.435, 7.22], [7.943, 5.784, 7.912], [10.07, 1.894, 10.552], [3.154, 8.936, 8.82], [8.417, 9.241, 11.611], [3.652, 2.595, 9.557], [5.884, 4.93, 5.319], [5.651, 4.144, 21.664], [5.653, 7.645, 21.658], [8.179, 0.651, 21.858], [8.294, 7.42, 18.678], [8.176, 7.649, 21.855], [4.395, 0.644, 23.242], [5.248, 0.867, 19.53], [9.644, 4.147, 23.254], [2.925, 7.641, 21.849], [3.833, 8.606, 15.962], [0.468, 3.843, 17.984], [0.404, 0.657, 21.66], [9.506, 0.586, 13.546], [6.977, 9.448, 14.01], [4.396, 4.142, 23.247], [3.067, 9.182, 14.163], [2.671, 9.228, 17.475], [5.684, 2.396, 23.621], [6.11, 3.647, 17.36], [0.4, 4.145, 21.67], [9.645, 7.648, 23.242], [9.886, 4.138, 19.583], [10.463, 7.849, 15.838], [3.245, 2.39, 23.676], [6.733, 9.766, 20.032], [8.454, 3.595, 15.674], [0.436, 9.399, 23.604], [4.11, 10.442, 18.242], [1.813, 9.395, 22.137], [0.402, 7.643, 21.66], [2.929, 0.648, 21.851], [3.246, 9.392, 23.662], [1.686, 9.585, 20.018], [2.968, 4.154, 19.179], [6.269, 4.063, 19.375], [6.385, 1.724, 15.344], [8.495, 5.903, 23.675], [9.648, 0.649, 23.245], [5.655, 0.655, 21.662], [1.809, 2.395, 22.15], [6.546, 0.864, 17.945], [5.684, 9.396, 23.609], [1.901, 2.489, 20.001], [7.061, 5.897, 22.147], [1.261, 4.544, 16.359], [8.176, 4.148, 21.867], [4.528, 2.766, 19.429], [3.246, 5.898, 23.673], [5.141, 7.298, 19.519], [7.063, 9.399, 22.146], [6.958, 6.013, 19.976], [0.725, 6.082, 15.246], [8.205, 0.516, 19.118], [8.2, 3.874, 18.603], [4.393, 7.642, 23.237], [1.808, 5.892, 22.149], [8.497, 9.398, 23.673], [0.952, 0.833, 19.462], [0.435, 5.899, 23.621], [7.06, 2.399, 22.152], [1.129, 7.89, 17.384], [1.817, 5.511, 20.043], [2.941, 4.601, 17.238], [1.361, 0.434, 17.575], [4.599, 5.375, 19.339], [8.948, 7.124, 16.891], [9.623, 6.101, 19.494], [9.156, 9.246, 18.961], [8.497, 2.397, 23.681], [5.684, 5.896, 23.614], [0.436, 2.394, 23.624], [2.925, 4.144, 21.864], [9.69, 1.804, 19.626], [6.362, 7.838, 18.07], [0.358, 8.568, 11.284], [0.597, 5.859, 12.96], [1.504, 3.162, 14.932], [4.382, 8.437, 12.542], [5.813, 9.68, 16.406], [1.016, 7.484, 19.508], [8.778, 1.39, 17.158], [1.391, 9.431, 15.238], [9.127, 9.533, 15.631], [5.851, 9.983, 12.086], [7.435, 2.609, 16.647], [0.134, 0.916, 15.725], [3.44, 7.904, 18.831], [5.722, 1.543, 12.695], [9.888, 8.088, 13.592], [8.76, 9.527, 13.846], [6.948, 2.189, 20.09], [5.097, 4.197, 11.976]]}, "structure_after_r2SCAN": {"cell_angstrom": [10.5, 10.5, 29.0], "elements": "Si Si O O O O O Si O O Si O O O Si O O O Si O O Si Si O O O O Si O O O O Si O Si O Si O Si O O O O O Si O Si Si Si O O Si Si O O O O O O Si O O O O O Si O Si Si O Si O O O O Hf O Hf Hf Hf O O O O O O Hf Hf Hf O O O Hf Hf Hf O O O O O Hf O O O O Hf Hf O O Hf O Hf O O O Hf Hf O O O Hf Hf O O Hf O Hf Hf O Hf O Hf O O O O O O O O O O O O O O Ca Ca O O Ca Ca O O O Ca W Ca O O O W O O", "tags": "00011101010000001100100100011011000111101101111110000000010110110001011022212212211211211212211211212222111122221212121212111122212211111111222211111111111111111111", "positions_angstrom": [[7.484, 8.54, 6.283], [7.099, 0.85, 6.272], [1.597, 6.34, 5.941], [0.719, 0.794, 10.901], [4.126, 2.817, 14.388], [4.506, 0.22, 14.364], [4.735, 9.194, 8.95], [3.259, 7.708, 11.633], [6.748, 2.186, 5.406], [8.662, 1.221, 10.894], [2.865, 2.581, 6.408], [6.34, 3.605, 7.516], [8.898, 7.745, 6.33], [1.711, 3.65, 5.972], [1.023, 4.974, 6.583], [5.766, 0.5, 7.172], [3.747, 6.289, 11.076], [9.079, 5.487, 12.288], [5.43, 6.338, 6.047], [4.28, 2.982, 5.768], [7.66, 3.477, 11.186], [6.027, 9.98, 8.422], [9.657, 0.68, 8.102], [10.231, 3.22, 11.434], [5.428, 6.012, 7.662], [2.886, 7.628, 7.898], [1.308, 4.886, 8.185], [2.712, 3.174, 13.735], [0.962, 6.392, 10.625], [9.919, 5.189, 6.391], [6.753, 10.418, 9.823], [2.756, 4.639, 12.942], [6.574, 5.019, 8.299], [10.076, 2.051, 8.896], [5.82, 3.424, 5.975], [3.056, 3.873, 10.335], [5.27, 1.667, 14.101], [2.225, 2.236, 12.546], [3.661, 4.768, 11.555], [6.456, 7.503, 5.617], [2.384, 10.204, 12.458], [9.551, 4.843, 9.701], [7.07, 8.876, 7.831], [3.21, 1.221, 10.323], [6.122, 3.665, 10.808], [6.276, 4.984, 9.842], [9.031, 4.38, 11.197], [2.195, 0.98, 11.571], [8.295, 10.268, 10.371], [3.097, 2.569, 8.008], [2.08, 8.963, 5.812], [1.762, 10.338, 6.642], [2.645, 7.499, 6.293], [8.332, 1.097, 7.292], [2.472, 10.2, 8.086], [7.482, 9.965, 5.472], [10.321, 6.966, 8.342], [2.662, 8.603, 10.333], [4.007, 6.961, 5.604], [0.377, 5.725, 9.301], [2.096, 7.648, 12.766], [2.395, 1.121, 5.888], [9.352, 9.953, 9.156], [5.29, 2.61, 9.832], [0.201, 0.15, 6.972], [9.241, 6.435, 7.22], [7.943, 5.784, 7.912], [10.079, 1.903, 10.548], [3.154, 8.936, 8.82], [8.434, 9.246, 11.59], [3.673, 2.584, 9.543], [5.884, 4.93, 5.319], [5.681, 4.078, 21.475], [5.684, 7.579, 21.468], [8.209, 0.585, 21.669], [8.331, 7.415, 18.545], [8.206, 7.583, 21.666], [4.425, 0.578, 23.052], [5.292, 0.826, 19.357], [9.674, 4.081, 23.064], [2.955, 7.576, 21.659], [3.918, 8.607, 15.841], [0.474, 3.808, 17.82], [0.434, 0.592, 21.471], [9.552, 0.589, 13.463], [7.008, 9.474, 13.945], [4.426, 4.077, 23.058], [3.137, 9.18, 14.079], [2.717, 9.2, 17.348], [5.715, 2.331, 23.432], [6.089, 3.658, 17.195], [0.43, 4.079, 21.481], [9.675, 7.582, 23.053], [9.897, 4.061, 19.421], [10.518, 7.845, 15.712], [3.275, 2.324, 23.487], [6.787, 9.703, 19.844], [8.485, 3.684, 15.518], [0.466, 9.333, 23.415], [4.177, 10.4, 18.065], [1.843, 9.329, 21.948], [0.432, 7.578, 21.47], [2.959, 0.582, 21.662], [3.276, 9.327, 23.473], [1.74, 9.518, 19.816], [3.0, 4.096, 19.022], [6.271, 4.014, 19.186], [6.456, 1.779, 15.255], [8.525, 5.837, 23.486], [9.678, 0.583, 23.055], [5.685, 0.589, 21.473], [1.839, 2.329, 21.961], [6.598, 0.843, 17.795], [5.714, 9.33, 23.42], [1.921, 2.415, 19.812], [7.091, 5.831, 21.957], [1.286, 4.568, 16.244], [8.206, 4.082, 21.678], [4.554, 2.713, 19.266], [3.276, 5.832, 23.483], [5.186, 7.241, 19.337], [7.093, 9.333, 21.956], [7.001, 5.944, 19.781], [0.737, 6.077, 15.104], [8.246, 0.501, 18.955], [8.216, 3.758, 18.356], [4.423, 7.576, 23.047], [1.838, 5.826, 21.96], [8.527, 9.332, 23.484], [0.958, 0.761, 19.304], [0.465, 5.834, 23.432], [7.091, 2.333, 21.963], [1.218, 7.809, 17.223], [1.839, 5.452, 19.863], [2.97, 4.584, 17.096], [1.411, 0.404, 17.429], [4.618, 5.326, 19.189], [9.01, 7.122, 16.776], [9.63, 6.021, 19.306], [9.246, 9.25, 18.809], [8.527, 2.331, 23.491], [5.714, 5.83, 23.424], [0.467, 2.328, 23.434], [2.955, 4.078, 21.675], [9.722, 1.792, 19.485], [6.417, 7.796, 17.905], [0.403, 8.578, 11.289], [0.609, 5.822, 12.882], [1.527, 3.156, 14.851], [4.428, 8.439, 12.457], [5.875, 9.693, 16.273], [1.039, 7.418, 19.332], [8.836, 1.418, 17.007], [1.461, 9.43, 15.141], [9.185, 9.526, 15.539], [5.839, 10.065, 12.076], [7.538, 2.704, 16.553], [0.19, 0.928, 15.606], [3.497, 7.857, 18.677], [5.818, 1.658, 12.615], [9.923, 8.097, 13.484], [8.792, 9.538, 13.76], [6.986, 2.145, 19.91], [5.115, 4.207, 11.956]]}, "run_times": ["melt and quench of 2 cells with the learned potential PET-MAD, 64 runs (164 atoms): 2,000 to 4,723 s each on 4 vCPUs (AMD EPYC, Intel Xeon).", "r²SCAN relaxation, 128 runs (164 atoms): 108 to 701 s each on 16 vCPUs (AMD EPYC, Intel Xeon).", "HSE06 single point, 4 runs (164 atoms): 412 to 460 s each on 16 vCPUs (AMD EPYC)."]}